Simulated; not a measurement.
{"formula": "Pt4Cu2Ga", "space_group": "P1", "property": "Bader charges", "method": {"name": "r²SCAN, with Bader's analysis of the density", "program": "our DFT code", "known_error": "In our tests on over 100 crystals, our DFT code's and VASP's mean charges of an element differed by 0.01 e in the median, and by about 0.3 e at most, in perchlorates, where our DFT code's match a calculation with all the electrons."}, "notes": ["Sites are numbered by element in the order of the structure's list, and are given only where an element's atoms differ by 0.05 e or more.", "A Bader charge is not an oxidation state: in a salt it's usually smaller, and in an alloy it also counts how the atoms share the space.", "Our own script averages the atoms' charges, and gives any maximum of the density on a bond between two like atoms of a non-metal or metalloid to those atoms.", "Electrons between the atoms, as in an electride, count as an atom's unless the density has a maximum there.", "The values leave out spin–orbit coupling."], "values": {"mean_charges_e": {"Pt": -0.4, "Cu": 0.34, "Ga": 0.9}, "charges_of_unlike_sites_e": {"Pt1": -0.26, "Pt2": -0.34, "Pt3": -0.52, "Pt4": -0.43, "Pt5": -0.48, "Pt6": -0.32, "Pt7": -0.32, "Pt8": -0.49, "Cu1": 0.34, "Cu2": 0.35, "Cu3": 0.31, "Cu4": 0.37}, "mean_basin_volumes_Å3": {"Pt": 16.8, "Cu": 10.7, "Ga": 10.6}}, "structure": {"cell": {"a": 5.445, "b": 6.186, "c": 7.074, "alpha": 114.17, "beta": 102.11, "gamma": 103.41}, "sites": [["Pt", "1a", 0, 0, 0], ["Pt", "1a", 0.0493, 0.5656, 0.7021], ["Pt", "1a", 0.1235, 0.1338, 0.45], ["Pt", "1a", 0.2256, 0.7287, 0.1624], ["Pt", "1a", 0.44, 0.4308, 0.2876], ["Pt", "1a", 0.5069, 0.0044, 0.0074], ["Pt", "1a", 0.5577, 0.5758, 0.726], ["Pt", "1a", 0.7704, 0.2718, 0.8442], ["Cu", "1a", 0.3467, 0.8408, 0.5712], ["Cu", "1a", 0.7247, 0.7107, 0.1531], ["Cu", "1a", 0.8414, 0.8438, 0.5686], ["Cu", "1a", 0.9365, 0.4338, 0.2816], ["Ga", "1a", 0.2821, 0.2928, 0.8709], ["Ga", "1a", 0.6342, 0.1438, 0.4288]], "relaxed_in": "r²SCAN", "starting_structure": "a calculated one from the Alexandria database"}, "ground_state": {"method": "r²SCAN", "program": "our DFT code", "energy_above_hull_meV_per_atom": 76, "magnetic_order": "none"}, "run_times": {"this_property": ["Our DFT code, r²SCAN single point with Bader charges (14 atoms, 490 k-points): 50 s on 16 vCPUs (AMD EPYC)."]}}